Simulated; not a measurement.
{"film": "amorphous In–Sn–Zn oxide (In:Sn:Zn = 3:1:2)", "defect": "an oxygen vacancy", "series": "Oxygen vacancies in amorphous In–Sn–Zn oxide (In:Sn:Zn = 3:1:2), from site to site", "method": "Plane-wave PAW DFT in our DFT code, at the one k-point (¼, ¼, ¼) and at the film's own fixed lattice. r²SCAN found the structures, with the middle of a smooth cutoff at 330 eV in the searches and then at 540 eV. HSE06, DD-PBE0 and HISS are single points at those structures, at 510 eV. DD-PBE0 has 1/ε∞ = 0.251 of exact exchange, by the film's calculated ε∞, and HISS is a double range-separated hybrid. An even number of electrons was relaxed without spin, and then tested for a lower magnetic state in r²SCAN, but in the hybrids only at saddles with a narrow gap. \"HSE06, relaxed\" is no single point, but has each structure converged again in HSE06. At each charge DFT relaxed starting structures about the site, and for a full shell that stayed there a learned potential proposed more. The lowest form at the site was taken, which needn't be the lowest in the cell. Where hops were searched, it then settled, step by step, into any lower minimum that it reaches with its electrons kept, either over less than 0.2 eV or, if that minimum is no hop away, by a way no higher than its lowest hop. Values are for the settled form unless they say otherwise. A vacancy lies at that O site of the perfect film which is left over when all O are matched to those by the least movement, so it can move while trapped electrons stay on some of the same metals. An ionised one often settles at another site, and its main level then includes that move. Annealing, which wasn't done, would let an ionised one find lower sites and the glass close up further about it, and so raise its levels. Where no other start held two electrons, some moved metals or an O by 1 to 3 Å to make room for them, and how fast such a form arises is unknown. A formation energy has the Fermi level at the conduction edge, counts O from ½O₂ and H from ½H₂ at rest, and has Kumagai and Oba's correction for a charge's images. A level (q/q′) is the Fermi level at which those charges tie. Levels are counted from the same method's conduction edge in the perfect cell, with its atoms at rest, so a negative one is in the gap and a positive one in the band. That edge is at Γ, from a 2×2×2 mesh. Electrons that spread over more than a quarter of the atoms are the band's, and give no value. Atoms' shares and charges, lengths and harmonic wavenumbers are r²SCAN's. A free energy adds the ideal gas and three modes for each atom that comes or goes, and no other change in the film's vibrations or edges. To see whether the glass itself had relaxed, each full shell's form was undone, with any missing O put back in the best of up to 25 holes. A form one hop away wasn't, and may include such a gain. It's the end of one of the lowest few hops, and others may end lower. A metal counts as bonded to O and to H within 2.65 and 2.45 Å for In, 2.6 and 2.35 Å for Sn and 2.5 and 2.25 Å for Zn. A bond to O is broken or made if it passes that by 0.15 Å on both sides. Coordinates are in Å from the O, the vacant site, the H or the middle of two H.", "film's_making": "The film is modelled by 6 cubic and periodic cells of 145 atoms, with no surface and no hydrogen of their own. They're fully oxidised (In at +3, Sn at +4, Zn at +2), so no cation dopes them, and they have no carriers. A learned potential cooled each from a melt, at 30 K/ps from 1,900 to 700 K, at no pressure. Its cations began mixed at random, and cells so small can't show whether they would separate. r²SCAN relaxed the cells to zero pressure, though a cube keeps a shear stress, mostly of 1 to 2 GPa, and aged them: it put a vacancy (neutral, and +2) or a proton at each O, or a hydride beside each metal atom, relaxed, undid that and relaxed again, and kept forms that were over 0.04 eV lower with no O–O or metal–metal bond. A wider search can still find lower ones. A sputtered or ALD film isn't made so, and its structure may differ.", "known_errors": "A random sample of defects was repeated, across some tens of amorphous oxides of In or Sn with various other cations. At the same structures, 34 r²SCAN levels differed in VASP by 0.03 eV, and 70 formation energies by 0.05 (root mean squares; 2 and 4% of the gap). From each method's conduction edge, 136 levels lay on average 0.53 eV higher in r²SCAN than in the RPA with G₀W₀'s edge, and 0.38 higher in HSE06 (20 and 14% of G₀W₀'s gap). DD-PBE0's and HISS's differed from the RPA's by 2 and 4% of it (root mean squares), though their gaps are 19 and 23% wider. None of those was a one-electron level, or that of a hydroxyl's own search. The following tests are of the same methods in amorphous In–Ga–Zn oxides, and not in this film. At 34 sites r²SCAN's search was repeated with twice the effort and another seed. Of their 60 forms, 49 kept their energy within 0.05 eV. Seven came out lower, by up to 0.4 eV (about 30% of r²SCAN's gap), and four higher, by up to 0.75. Forms in five compositions were relaxed again in cells eight times as large, in r²SCAN at the lower cutoff and with no new search. Some bare vacancies then gave their electrons to the band, and fell by 0.4 to 1.5 eV (30% of r²SCAN's gap or more), so the small cell can hold forms that a film wouldn't. They were all three neutral ones whose filled level lay within 0.3 eV of the conduction edge, three of 13 from there to 0.7, and seven of nine at +1 within 0.6, but none of 13 deeper forms. With electrons kept at the defect, 39 levels moved by 0.05 eV (root mean square; 4% of that gap), and 81 formation energies by 0.06, but 20 others, in which more than five atoms move over 0.5 Å, by 0.18 (15%). Where the ionised vacancy barely stays at its site, how far it settles depends on the search. ", "lab_check": "Nothing that this method gives for defects in this film has been checked against measurements. Against six measured amorphous oxides with Sn or Mg, HSE06's gaps were on average 31% too narrow, and HISS's and DD-PBE0's 12 and 15% off (root mean squares). What follows is of the same method in oxides of In, Ga and Zn alone. We found no measured thermodynamic level or formation energy of this defect in an amorphous film, so those and their trends with composition are unchecked. In crystalline ZnO, each method makes the vacancy deep, with no stable +1 charge, as is observed. Its filled level's depth there was 32% (1.0 eV) less than its absorption peak's energy in HSE06, which misses our bar of 0.8 eV, and 9 to 11% less in DD-PBE0 and HISS. With no bar set, 53 neutral vacancies' filled levels in amorphous InGaZnO₄ were compared with the mean optical depths of states in two sorts of transistor, which were put down to vacancies only by comparison with DFT. On average HSE06's were 17 and 31% too shallow, DD-PBE0's 36 and 13% too deep, and HISS's within 15%. HSE06's gap of amorphous InGaZnO₄ is 21% under measured ones, and DD-PBE0's and HISS's are 8 to 9% over.", "cell": {"atoms": "In30 Sn10 Zn20 O85", "side_Å": 12.25, "film's_density_g/cm³": 6.55}, "site": "cell 4, site 110 (In4), an O that was chosen at random, apart from its cell's others", "that_O_in_the_perfect_film": {"its_metals_(and_how_many_O_each_has)": "In at 2.14 Å (6 O), In at 2.21 Å (6 O), In at 2.36 Å (6 O), In at 2.53 Å (6 O)", "Bader_charge_e": -1.29, "electron's_potential_energy_over_the_mean_at_O_eV": 0.14, "atoms_within_3.5_Å_xyz": "O 0.00 0.00 0.00; In -0.08 1.33 1.67; In -0.36 -2.14 0.41; In 2.10 0.78 -0.76; In -1.26 1.56 -1.54; O -1.86 2.13 0.52; O 0.77 1.46 -2.37; O 1.89 2.22 0.98; O 1.51 -2.64 -0.80; O 3.03 -0.35 0.79; O -1.60 -2.49 -1.20; O 1.26 0.34 3.07; O -2.28 -0.15 -2.45; O 1.08 -2.52 1.97; Zn -3.09 -1.14 -0.94; O -1.72 0.43 2.99; Zn -2.99 0.84 1.60"}, "cell's_gap_eV": {"r²SCAN": 1.01, "HSE06": 2.08, "DD-PBE0": 2.78, "HISS": 2.96, "HSE06, relaxed": 2.17}, "calculated_static_permittivity_in_the_correction": 14.7, "charges": [{"charge": "+2", "starting_structures": "22, of which 22 went to another place or bonding", "has_settled_at_another_O_site": {"its_metals_(and_how_many_O_each_has)": "Zn at 1.98 Å (5 O), Zn at 2.09 Å (4 O), In at 2.22 Å (5 O), In at 2.26 Å (6 O)", "Bader_charge_e": -1.27, "electron's_potential_energy_over_the_mean_at_O_eV": 0.39}, "from_the_chosen_site_Å": 5.73, "film's_change": {"furthest_move": "O by 3.27 Å", "move_over_0.5_Å": "2 O and 2 Zn", "bonds_broken": "2 In–O and 3 Zn–O", "bonds_made": "2 In–O and 1 Zn–O"}, "atoms_within_3.5_Å_xyz": "O -1.15 -0.60 -1.03; In -2.27 0.73 0.15; Zn 1.25 0.57 2.05; In 0.19 0.05 -2.50; Zn 0.81 -2.35 1.13; O 1.41 1.61 -1.93; O -1.41 2.66 0.45; O 0.76 -1.23 2.70; O -2.38 -0.70 1.83; O 2.87 0.58 1.05; O -0.46 1.27 2.85; Zn -1.70 -2.48 -0.98; O 2.40 -2.10 0.12; O -0.94 -3.07 0.84", "formation_energy_eV": {"r²SCAN": 1.87, "HSE06": 1.85, "DD-PBE0": 2.48, "HISS": 2.76, "HSE06, relaxed": 1.93}, "of_which_the_images'_correction_in_r²SCAN_eV": 0.36}, {"charge": "+1", "starting_structures": "3, of which 3 gave electrons to the conduction band", "no_form": "r²SCAN found none here, and the hybrids weren't tried."}, {"charge": "0", "starting_structures": "36, of which 17 gave electrons to the conduction band", "trapped_electrons": {"of_the_highest_filled_level": "In with 4 O has 25% (and gains 0.74 e), In with 5 O has 9% (and gains 0.28 e)", "closest_of_those_metals": "In–In at 3.21 Å, against 3.70 in the perfect film"}, "film's_change": {"furthest_move": "O by 0.48 Å", "bonds_broken": "1 In–O"}, "atoms_within_3.5_Å_xyz": "In -0.49 -1.82 0.55; In 0.00 1.15 1.64; O -1.55 1.82 0.33; In 2.40 0.92 -0.82; In -1.33 1.69 -1.75; O 0.80 1.46 -2.25; O 1.95 2.17 0.95; O 1.50 -2.59 -0.85; O 3.00 -0.34 0.76; O -1.56 -2.45 -1.18; O 1.32 0.28 3.07; Zn -2.89 0.89 1.46; O -2.28 -0.14 -2.53; O 1.04 -2.59 1.96; Zn -3.08 -1.11 -0.99; O -1.77 0.44 2.99", "trapped_electrons'_Kohn–Sham_level_eV": {"r²SCAN": -0.11, "HSE06": -0.53, "DD-PBE0": -1.16, "HISS": -0.92, "HSE06, relaxed": -0.62}, "formation_energy_eV": {"r²SCAN": 3.5, "HSE06": 3.17, "DD-PBE0": 3.2, "HISS": 3.55, "HSE06, relaxed": 3.17}}], "level_(+2/0)_from_the_conduction_edge_eV": {"r²SCAN": 0.82, "HSE06": 0.66, "DD-PBE0": 0.36, "HISS": 0.4, "HSE06, relaxed": 0.62}, "stable_charge_at_the_conduction_edge,_before_any_hop": {"r²SCAN": "+2", "HSE06": "+2", "DD-PBE0": "+2", "HISS": "+2", "HSE06, relaxed": "+2"}, "those_methods_agree_on_it": true, "notes": ["At charge 0, in r²SCAN, the highest filled level lies over the conduction edge or within 0.3 eV of it, so in a larger cell the band may take its electrons.", "At charge 0, r²SCAN's search found a way under 0.2 eV high on which it gives electrons to the conduction band."], "note_on_the_runs": "A run of rough relaxations has up to four, with the time of all and the steps of the longest.", "run_times": ["rough r²SCAN relaxations of a search, in our DFT code, 21 runs (144 to 145 atoms): 50 to 619 s each on 4 vCPUs (AMD EPYC, Intel Xeon).", "relaxations with a learned potential, and not DFT (144 atoms): 7 s on one shared H100.", "r²SCAN relaxation and single point, in our DFT code, 3 runs (144 to 145 atoms): 114 to 178 s each on 8 vCPUs (AMD EPYC).", "single points in HSE06, DD-PBE0, HISS, with the search for lower states, in our DFT code, 3 runs (144 to 145 atoms): 33 to 58 s each on one H100.", "HSE06 relaxation and single point, in our DFT code, 3 runs (144 to 145 atoms): 22 to 31 s each on one H100.", "the molecule O₂ in each method, in our DFT code (2 atoms): 559 s on 8 vCPUs (Intel Xeon).", "r²SCAN force constants by finite differences, in our DFT code (145 atoms): 189 s on 8 vCPUs (Intel Xeon).", "single points in r²SCAN, HSE06, DD-PBE0, HISS, with the search for lower states, in our DFT code (145 atoms): 108 s on one H100.", "single points in HSE06, with the search for lower states, in our DFT code (145 atoms): 38 s on one H100."]}